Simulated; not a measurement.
{"formula": "MgVPd4", "space_group": "P4/mmm", "property": "magnetic ground state among collinear orders", "method": {"name": "r²SCAN", "program": "dft", "known_error": "On metals of V to Ni other than oxides and halides in our tests, it told rightly whether a magnet has a net moment or is an antiferromagnet in 82 of 96, made strong magnets' net moments 14% too large on average, and gave moments to 13 of 22 that have no magnetic order. Its competing phases and elements may have used any of our builds. Put on one zero, their energies agreed within 0.13 meV per atom in nine of ten, but about one magnetic run in fifty ended in another state."}, "notes": ["The moments are spins alone, and a site's is that within a sphere whose radius is about 0.4 of its atom's shortest bond.", "Plain r²SCAN's moments in the antiferromagnetic metals that we tested were about right where the measured ones are large, but 1 to 2 μB too high where those are about 2 μB or less. Plain r²SCAN also gives moments, small or large, to many metals that have no magnetic order."], "caution": "Some of these results are doubtful; see the notes after them.", "structure": {"cell": {"a": 2.816, "c": 11.304}, "sites": [["Mg", "1a", 0, 0, 0], ["V", "1d", 0.5, 0.5, 0.5], ["Pd", "2g", 0, 0, 0.341], ["Pd", "2h", 0.5, 0.5, 0.1627]], "relaxed_in": "r²SCAN", "starting_structure": "a calculated one from the Alexandria database"}, "values": {"magnetic_order": "antiferromagnetic", "kind_of_order_is_decided_in_this_method": true, "net_moment_μB_per_formula_unit": 0.0, "site_moments_μB": {"V": [1.7, -1.7]}, "list_of_orders": [{"order": "the ground state's order (spins opposed in half of the V–V pairs at 2.83 Å, all at 4.00 Å and none at 11.21 Å)", "energy_meV_per_magnetic_atom": -18.3}, {"order": "spins opposed in half of the V–V pairs at 2.83 Å, all at 4.00 Å and all at 11.21 Å", "energy_meV_per_magnetic_atom": -14.8}, {"order": "spins opposed in half of the V–V pairs at 2.83 Å, all at 4.00 Å and half at 11.21 Å", "energy_meV_per_magnetic_atom": -8.2}, {"order": "parallel spins", "energy_meV_per_magnetic_atom": 0}, {"order": "spins opposed in all of the V–V pairs at 2.83 Å, none at 4.00 Å and all at 11.21 Å", "energy_meV_per_magnetic_atom": 45}]}, "ground_state": {"method": "r²SCAN", "program": "dft", "energy_above_hull_meV_per_atom": 70}, "notes_on_the_results": {"notes": ["By their coarse meshes of k-points, the list's energies can be several meV off.", "Spins are opposed in half of the V–V pairs at 2.82 Å and in all at 3.98 Å. The spins form alternating (100) layers, 2.8 Å apart.", "This is the lowest state found from ten collinear starts. The list's distances and energies, per V, are from rougher runs with fewer k-points, on the structure relaxed from parallel spins. With the two compared states relaxed and with the full k-points, this state lies 27 meV per V below parallel spins. The list leaves out further states, from +2.8 up.", "In its magnetic order, a distortion strains the crystal by up to 0.4%, which is averaged out in the structure that is given."]}}